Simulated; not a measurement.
{"formula": "BaO", "space_group": "Fm-3m", "property": "the optical frequencies, with the atoms that move in each", "method": {"name": "lattice dynamics at Γ, starting from the crystal as relaxed in r²SCAN0", "program": "our DFT code", "run_in": "r²SCAN0", "as_run": ["Our DFT code calculated the vibrations at Γ by perturbation theory in r²SCAN0, for the relaxed crystal."], "in_general": "The harmonic frequencies at the zone centre of the primitive cell are calculated in the ground state's own method and magnetic order, for a metal or an insulator. They leave out the longitudinal shift, anharmonicity and the rest of the zone, so they can't show that a crystal is stable. Against 15 or more crystals' measurements, r²SCAN's and HSE06's highest frequency was typically 2 or 3% off, more if soft. Our DFT code gives the force constants, or VASP the forces on displaced atoms, from which our own scripts take them. The scripts impose the crystal's symmetry and the acoustic sum rule, and find the modes."}, "notes": ["Our DFT code calculated the vibrations at Γ by perturbation theory in r²SCAN0, for the relaxed crystal."], "structure": {"cell": {"a": 5.521}, "sites": [["Ba", "4a", 0, 0, 0], ["O", "4b", 0.5, 0.5, 0.5]], "relaxed_in": "r²SCAN0", "starting_structure": "a measured one from the Crystallography Open Database"}, "values": {"lowest_optical_vibration_at_Γ_in_cm⁻¹": 119, "highest_vibration_at_Γ_without_the_longitudinal_shift_in_cm⁻¹": 119}, "notes_on_the_results": {"notes": ["Optical vibrations at Γ in cm⁻¹: 119 (×3). Its kinetic energy is 90% O and 10% Ba. In a polar crystal these are the transverse frequencies.", "Each element's frequency in cm⁻¹, if one of its atoms moved in every primitive cell, all in step, with the other atoms held, as a root mean square over sites and directions: Ba 38 and O 113. That leaves out the forces between an atom and its own copies, the nearest 3.9 Å away, so an atom that moved alone could be far faster. The root mean square of all the frequencies at Γ, with the three acoustic ones as zero, is 84 cm⁻¹."]}, "run_times": {"this_calculation": ["Our DFT code, r²SCAN0 DFPT Γ-point phonons with their ground state (2 atoms, 7×7×7 k-mesh): 24 s on 16 vCPUs (Intel Xeon)."]}}